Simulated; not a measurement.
{"formula": "Cu3MoO5(SO4)", "space_group": "Pnma", "property": "band gap", "method": {"name": "HSE06, without phonons or spin–orbit coupling", "program": "dft", "known_error": "In our tests on nine magnetic oxides of copper, HSE06's gap was always wider than the measured one, by 1.4 eV on average."}, "notes": ["Excitations within a partly filled d shell can absorb light far below this gap.", "Coordinates of k are in the reciprocal axes of the conventional cell.", "The remaining notes are on the crystal's structure and ground state.", "r²SCAN can choose the wrong magnetic order, or give one to a crystal that really has none."], "caution": "The crystal's structure or ground state is in some doubt; see the notes after the results.", "values": {"band_gap_eV": 3.56, "gap_type": "indirect", "valence_top_at": "zone-boundary point k = (0, 0.5, 0.5)", "conduction_bottom_at": "zone-boundary point k = (0.5, 0, 0)", "least_direct_gap_eV": 3.59, "least_direct_gap_at": "Γ", "sizes_of_the_largest_moments_within_atomic_spheres_μB": {"Cu": 0.77, "O": 0.16}}, "structure": {"cell": {"a": 7.428, "b": 6.835, "c": 13.394}, "sites": [["Cu", "4a", 0, 0, 0], ["Cu", "4c", 0.155, 0.25, 0.167], ["Cu", "4c", 0.3307, 0.25, 0.9516], ["Mo", "4c", 0.2427, 0.25, 0.6974], ["S", "4c", 0.1741, 0.25, 0.4092], ["O", "4c", 0.037, 0.25, 0.6324], ["O", "4c", 0.1046, 0.25, 0.0265], ["O", "4c", 0.1928, 0.25, 0.8246], ["O", "4c", 0.2378, 0.25, 0.3051], ["O", "4c", 0.4753, 0.25, 0.0848], ["O", "8d", 0.1353, 0.5329, 0.1659], ["O", "8d", 0.2451, 0.0744, 0.4612]], "relaxed_in": "r²SCAN", "starting_structure": "a calculated one from the Materials Project"}, "ground_state": {"method": "r²SCAN", "program": "dft", "energy_above_hull_meV_per_atom": 0, "band_gap_eV": 1.05, "magnetic_order": "antiferromagnetic"}, "notes_on_the_results": {"notes": ["The remaining notes are on the crystal's structure and ground state.", "In its magnetic order, a distortion shifts atoms by up to 0.01 Å, which is averaged out in the structure that is given."]}, "run_times": {"this_property": ["HSE06 single point with band energies (56 atoms, 12 k-points, bands at 6 k-points, spin-polarised): 5.0 min on 32 vCPUs (Intel Xeon)."]}}